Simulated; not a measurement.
{"formula": "Sr2InBiP", "space_group": "P2_1/m", "property": "optical response and colour of a metal", "method": {"name": "r²SCAN+rVV10", "program": "dft", "known_error": "In our tests on 21 metals, its reflectance near 633 nm missed the measured one by 4 percentage points in the median, but by 19 to 28 in copper, TiN and AuAl₂, and in an earlier test by 38 in VN."}, "notes": ["The spectrum is that of independent particles, without local fields or spin–orbit coupling. The free electrons' damping isn't calculated, but taken as 0.1 eV. The transitions between bands are smeared by 0.1 eV, and their lifetimes, which would smooth peaks and dips, are left out.", "A reflectance is a flat surface's at normal incidence, and the colour is that of its mirror reflection in daylight. They and ε are means over polarisations. The film is free-standing and has that mean ε, and the sunlight is AM1.5G. The sphere is far smaller than the wavelength, and a value for a range is a mean over photon energy. The dip is the lowest clear local minimum from 390 to 750 nm, and its place is only rough.", "The lowest plasmon is taken as the first energy at which ε₁ rises through zero with an ε₂ under 2, or under 5 if that zero is sharp. The strongest peak of energy loss can lie far higher. Over 8 eV ε₁ often grazes zero, so the plasmon can be many eV wide, and another zero could have counted. Its energy hasn't been tested against measurement."], "values": {"unscreened_plasma_energy_of_free_electrons_eV": 2.01, "least_unscreened_plasma_energy_over_polarisations_eV": 1.46, "polarisation_of_plasmon_and_onset": "in the direction in which the crystal conducts best", "lowest_plasmon_eV": 11.0, "interband_onset_eV": null, "reflectance_percent": {"450 nm": 37, "550 nm": 31, "633 nm": 35, "650 nm": 35}, "permittivity_at_633_nm": {"ε1": 7.4, "ε2": 9.5}, "dip_in_reflectance": {"wavelength_nm": 540, "reflectance_percent": 31}, "interband_ε2": {"0.5 eV": 4.5, "0.75 eV": 3.4, "1 eV": 3.9, "1.25 eV": 6.5, "1.5 eV": 9.4, "2 eV": 9.3, "3 eV": 12, "5 eV": 7.1}, "colour_CIELAB": {"L*": 64, "a*": 5, "b*": -5, "C*": 7}, "sunlight_absorbed_by_an_opaque_piece_percent": 66, "daylight_through_a_10_nm_film_percent": 45, "width_of_hyperbolic_range_eV": 0.0, "absorption_of_a_small_sphere_in_water_um2_per_um3": {"400 to 700 nm": 11, "700 to 1350 nm": 4.3}, "mean_interband_ε2_from_800_to_2500_nm": 5.3}, "structure": {"cell": {"a": 7.984, "b": 4.477, "c": 9.778, "beta": 107.17}, "sites": [["Sr", "2e", 0.1958, 0.25, 0.4654], ["Sr", "2e", 0.207, 0.25, 0.8904], ["In", "2e", 0.4967, 0.25, 0.3001], ["Bi", "2e", 0.7413, 0.25, 0.8237], ["P", "2e", 0.8165, 0.25, 0.3198]], "relaxed_in": "r²SCAN+rVV10", "starting_structure": "a calculated one from the Alexandria database"}, "ground_state": {"method": "r²SCAN+rVV10", "program": "dft", "energy_above_hull_meV_per_atom": 110, "magnetic_order": "none"}, "notes_on_the_results": {"notes": ["The free electrons' plasma energy is 2.01 eV (2.3 at 42° from a, 2.1 along b and 1.5 at 25° from c). The plasmon is given for light polarised in the direction in which the crystal conducts best. That polarisation's ε₁ first rises through zero at 0.68 eV, but with an ε₂ of 5.1 that is too damped to count as a plasmon. The lowest zero that is sharp, or has little loss, is the plasmon at 11.00 eV.", "Up to 8 eV, the mean ε₂ of the transitions between bands has local peaks of 9.7 at 1.7 eV and 14 at 3.2 eV. For light polarised in the direction in which the crystal conducts best, the ε₂ of the transitions between bands is already over 1 at 0.3 eV, the lowest energy that is looked at, so no onset is given. A clear window, in which it stays under 1 just above the plasmon, is looked for only where the plasmon lies under 5 eV.", "At 633 nm, by axis, ε is 5.8 + 13i along b, 6.0 + 5.5i nearly perpendicular to the ab plane and 10 + 9.9i at 7° from a. Depending on the polarisation, the reflectance runs from 26 to 41%, a contrast of 16 points by the unrounded values.", "Between 0.5 and 5 eV, a small sphere of it in water absorbs with its most prominent peak at 0.54 eV, where its cross-section for each volume is 5.9 μm² per μm³ and ε is −0.64 + 6.3i for the polarisation that absorbs most. By 5 eV that cross-section has risen further, to 64. The sphere's plasmon needs ε₁ near −3.5 and a small ε₂.", "From 3.29 eV to 5.71 eV, ε₁ is negative for one polarisation and positive for another, and that is the widest of several such stretches. But to count as hyperbolic it has to be larger in size than ε₂ in both, and no such range is 0.05 eV wide. Within that stretch it comes nearest at 4.40 eV, where ε is −4.5 + 10i nearly perpendicular to the bc plane and 3.6 + 7.9i at 9° from c."]}, "run_times": {"this_property": ["r²SCAN+rVV10 single point with independent-particle optics (10 atoms, 168 k-points, 84-point k-mesh for the optics, 163 bands, k·p interpolation between the k-points): 35 s on 16 vCPUs (Intel Xeon)."]}}